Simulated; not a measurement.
{"formula": "K3B6O10Br", "space_group": "R3m", "property": "point defect", "of": {"defect": "Ba on K's site"}, "method": {"name": "HSE06 supercell at one k-point, with the atoms held where r²SCAN left them after a search in PBEsol, and corrected for its size", "program": "VASP 6.6.1, with our DFT code for the band gap and the permittivities, and pydefect 0.10.1 for the correction"}, "notes": ["Charges from +1 to −1 were calculated, in a supercell of 80 atoms whose images lie 10.1 Å apart. There, at one mean-value k-point, away from Γ, VASP relaxed eleven defect structures with PBEsol, and then, with r²SCAN, the best at each charge that the defect held. A relaxation stops, often at its first step in the second functional, once it is predicted to gain under 4 meV more in the first or 8 meV in the second, and that gain is counted. One that runs out of steps may have up to 50 meV left. The size correction (after Kumagai and Oba) uses a static permittivity of 4.9 to 5.1 by axis.", "Only the nearest neighbours are listed, so longer bonds may be left out.", "The remaining notes are on the crystal's structure and ground state.", "The gap in r²SCAN is typically 20 to 30% too narrow, by our tests."], "caution": "Some of these results are doubtful; see the notes after them.", "structure": {"cell": {"a": 10.114, "c": 8.859}, "sites": [["K", "9b", 0.1527, 0.8473, 0], ["B", "9b", 0.1501, 0.8499, 0.5538], ["B", "9b", 0.2461, 0.7539, 0.3359], ["O", "3a", 0, 0, 0.6624], ["O", "9b", 0.2222, 0.7778, 0.4928], ["O", "18c", 0.1002, 0.4328, 0.2572], ["Br", "3a", 0, 0, 0.2205]], "relaxed_in": "r²SCAN", "starting_structure": "a measured one from the Crystallography Open Database"}, "values": {"host_band_gap_eV": 6.65, "stable_charges": [1, 0, -1], "transition_levels": [{"charges": "+1/0", "above_valence_band_eV": 5.65, "below_conduction_band_eV": 1.01}, {"charges": "0/-1", "above_valence_band_eV": 6.41, "below_conduction_band_eV": 0.25}]}, "ground_state": {"method": "r²SCAN", "program": "our DFT code", "energy_above_hull_meV_per_atom": 0, "magnetic_order": "none"}, "notes_on_the_results": {"notes": ["VASP then ran HSE06 on three of the defect's structures and on the perfect cell, with the atoms held. Those are the states that were stable in r²SCAN or might become so, and the hybrid hasn't tested any other charge. The valence-band top is the perfect cell's highest level, moved by r²SCAN's step from its k-point to the true top, and the gap of 6.7 eV is HSE06's by our DFT code.", "As the Fermi level rises through the gap, the defect's charge goes from +1 to 0, then −1. (+1/0) lies 5.65 eV above the valence-band top and 1.01 eV below the conduction-band bottom. (0/−1) lies 6.41 eV above the valence-band top and 0.25 eV below the conduction-band bottom.", "Counting from the valence-band top, the study from r²SCAN's energies, in the same gap, has (+1/0) at 5.52 eV; (0/−1) at 6.41 eV.", "At a charge of +1, it has 6 O at 2.75 to 2.82 Å, 3 B at 3.16 to 3.39 Å and 2 Br at 3.26 Å, where K had 6 O at 2.79 to 2.85 Å, 3 B at 3.14 to 3.40 Å and 2 Br at 3.32 Å. At a charge of 0, with one unpaired electron and 43% of the atoms' spin on one B, it has 6 O at 2.71 to 2.89 Å, 3 B at 2.86 to 3.44 Å and 2 Br at 3.30 to 3.37 Å, where K had 6 O at 2.79 to 2.85 Å, 3 B at 3.14 to 3.40 Å and 2 Br at 3.32 Å. At a charge of −1, it has 6 O at 2.67 to 3.00 Å, 3 B at 2.69 to 3.47 Å and 2 Br at 3.35 to 3.44 Å, where K had 6 O at 2.79 to 2.85 Å, 3 B at 3.14 to 3.40 Å and 2 Br at 3.32 Å, and lies 0.3 Å off the site.", "In the study in r²SCAN, the last electron at a charge of −1 is bound hardly more deeply, if at all, than one that traps itself in the perfect crystal, which gains 0.92 eV with its self-interaction avoided. So it may belong or pass to the host, and that charge may not be stable. HSE06 often makes so wide a gap too narrow, by a few tenths of an eV or, in the widest, by over 2 eV, so levels may lie further from one edge or both than is given, and one just inside the true gap may be missed."], "on_the_method": {"known_error": "Twenty donors' levels were 0.13 eV from measured ones on average, but the eight deeper than 0.1 eV were 0.3 off and the worst 1.2."}}, "run_times": {"this_property": ["Our DFT code, r²SCAN single point (20 atoms, 54 k-points): 11 s on 4 vCPUs (AMD EPYC).", "Our DFT code, HSE06 single point (20 atoms, 3×3×3 k-mesh): 18 s on 16 vCPUs (Intel Xeon).", "Our DFT code, r²SCAN single point with band energies (20 atoms, 100 k-points, bands at 4 k-points): 15 s on 4 vCPUs (Intel Xeon).", "Our DFT code, r²SCAN DFPT Γ-point phonons, permittivity and Born charges with their ground state (20 atoms, 54 k-points, further k-points of its own for the field's response): 35 s on 16 vCPUs (AMD EPYC).", "pydefect, finite-size charge corrections, 12 runs: 2 to 3 s each on 4 vCPUs, summing to 25 s.", "Its runs, timed or not, include those on the perfect crystal, and the semilocal search for the defect's structures."]}}